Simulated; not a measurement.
{"formula": "AlCrS3", "space_group": "Pnma", "property": "magnetic ordering temperature, exchange couplings and magnons", "method": {"name": "r²SCAN fit to collinear orders' energies, with a classical Monte Carlo", "program": "The DFT code and UppASD 6.0.2", "known_error": "On insulators in our tests, it came within a quarter of the measured ordering temperature for 8 of 17, and was mostly too high."}, "notes": ["These values belong to the calculated collinear order, which may well not be the real one, and another order would have others.", "The couplings are from the energies of collinear orders, with the relaxed crystal held. 18 runs were made, in cells of up to 60 atoms. The k-meshes have 36 to 84 points.", "The magnons are from linear spin-wave theory without anisotropy.", "The Curie–Weiss temperature is much rougher than an ordering temperature, and can have the wrong sign where couplings compete.", "A coupling's neighbours are the number of such pairs that an atom of its first site has, on average.", "With the same couplings, quantum spins S would have mean-field and Curie–Weiss temperatures (S + 1)/S times as large as these classical ones.", "For Cr, Mn, Fe and Ni, r²SCAN's couplings are about 1.2 to 2.2 times too strong (judging by Alaei et al., arXiv:2504.15764). Classical spins order too low, which partly hides that in the temperature.", "The remaining notes are on the crystal's structure and ground state.", "r²SCAN can choose the wrong magnetic order, or give one to a crystal that really has none."], "caution": "The crystal's structure or ground state is in some doubt; see the notes after the results.", "structure": {"cell": {"a": 9.751, "b": 3.58, "c": 11.819}, "sites": [["Al", "4c", 0.2322, 0.25, 0.2046], ["Cr", "4c", 0.4045, 0.25, 0.8898], ["S", "4c", 0.2618, 0.25, 0.3917], ["S", "4c", 0.4045, 0.25, 0.6812], ["S", "4c", 0.4245, 0.25, 0.0962]], "relaxed_in": "r²SCAN", "starting_structure": "a guess, made by putting other elements into another crystal's structure, and relaxing or resizing it with learned potentials"}, "values": {"neel_temperature_K": 40, "mean_field_temperature_K": 156, "curie_weiss_temperature_K": 150, "model_keeps_the_order": true, "magnon_bandwidth_meV": 50, "fastest_magnon_speed_km_per_s": 1.5, "slowest_magnon_speed_km_per_s": 0.38, "mean_spins_with_what_they_induce_μB": {"Cr": 3.0}, "chief_couplings": [{"pair": "Cr–Cr", "distance_Å": 3.58, "neighbours": 2, "spins": "parallel", "J_meV": 15.5}, {"pair": "Cr–Cr", "distance_Å": 3.67, "neighbours": 2, "spins": "parallel", "J_meV": 6.1}, {"pair": "Cr–Cr", "distance_Å": 5.89, "neighbours": 2, "spins": "opposed", "J_meV": -0.7}, {"pair": "Cr–Cr", "distance_Å": 6.25, "neighbours": 2, "spins": "parallel", "J_meV": -0.33}, {"pair": "Cr–Cr", "distance_Å": 6.87, "neighbours": 4, "spins": "opposed", "J_meV": 0.09}, {"pair": "Cr–Cr", "distance_Å": 6.89, "neighbours": 4, "spins": "opposed", "J_meV": 0.05}, {"pair": "Cr–Cr", "distance_Å": 7.16, "neighbours": 2, "spins": "parallel", "J_meV": -1.5}]}, "ground_state": {"method": "r²SCAN", "program": "dft", "energy_above_hull_meV_per_atom": 0, "magnetic_order": "antiferromagnetic"}, "notes_on_the_results": {"notes": ["They are fitted to E = −Σ J e·e over pairs of unit vectors, so a positive J favours parallel spins. There are 7 couplings, out to 7.2 Å, which take in those of longer bonds. The fit misses the energies by 0.03 meV per spin, where those energies span 38 meV per spin.", "All of one atom's couplings add up to: Cr +40.3 meV. In such a sum each counts as positive where it favours this order. In the model, parallel spins lie 0.79 meV per spin above this order, with the structure held.", "In the model this order is stable against every small turn, so no spiral, canting or other order lies lower.", "The remaining notes are on the crystal's structure and ground state.", "Without a U, the gap in r²SCAN of a compound with moments on an open d shell can be several times too narrow."]}, "run_times": {"this_property": ["r²SCAN single point, 12 runs (spin-polarised): from 87 s (20 atoms, 84 k-points) to 3.5 min (40 atoms, 54 k-points) on 4 vCPUs (Intel Xeon), summing to 30 min.", "r²SCAN single point, 6 runs (60 atoms, 36 k-points, spin-polarised): 94 s to 8.4 min each on 16 vCPUs (Intel Xeon), summing to 23 min.", "UppASD, classical Heisenberg Monte Carlo temperature scan with the model's ground state and spin waves (4 spins and 36 couplings per cell, supercells of some thousands of spins): 16 s on 16 vCPUs (Intel Xeon).", "Together these used 8.1 vCPU-hours."]}}